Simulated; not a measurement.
{"formula": "ScMoO4F", "space_group": "C2/m", "property": "effective masses", "method": {"name": "r²SCAN without spin–orbit coupling or phonons, as the bare bands' conductivity masses, averaged over each edge's carriers at 300 K", "program": "The DFT code and BoltzTraP2 26.3.1", "known_error": "We have no test on bands as narrow as its holes', whose masses depend strongly on the functional, and whose real carriers often hop as small polarons, while in our tests the electrons' masses of 12 semiconductors were 8% off HSE06's."}, "notes": ["A carrier's mass is the harmonic mean over directions.", "The distance to the next band is the least at one k-point, among the states within 0.1 eV of the edge.", "Values are capped at 50 mₑ. A heavier mass is only rough, and the interpolation's noise can make it far too light.", "Coordinates of k are in the reciprocal axes of the conventional cell.", "The remaining notes are on the crystal's structure and ground state.", "In a wide-gap oxide of Ti, V, Nb, Ta, Mo or W, the gap in r²SCAN is typically 0 to 15% below the measured edge of absorption, by our tests."], "caution": "The crystal's structure or ground state is in some doubt; see the notes after the results.", "values": {"electron_mass_mₑ": 1.8, "electron_masses_by_direction_mₑ": {"along b": 1.1, "along a": 1.4, "normal to the ab plane": "over 50"}, "electron_density_of_states_mass_mₑ": 3.0, "effective_density_of_conduction_states_at_300_K_per_cm3": 1.3e+20, "conduction_bottom_at": "zone-boundary point k = (0, 0, 0.5)", "distance_to_the_next_conduction_band_eV": 0.18, "hole_mass_mₑ": 4.7, "hole_masses_by_direction_mₑ": {"along b": 3.4, "at 4° from the normal to the ab plane": 3.6, "at 4° from a": 16}, "hole_density_of_states_mass_mₑ": 8.9, "effective_density_of_valence_states_at_300_K_per_cm3": 6.7e+20, "valence_top_at": "Γ", "distance_to_the_next_valence_band_eV": 0.0}, "structure": {"cell": {"a": 9.131, "b": 7.046, "c": 8.259, "beta": 118.76}, "sites": [["Sc", "4i", 0.178, 0, 0.1868], ["Mo", "4i", 0.3645, 0, 0.7054], ["O", "4i", 0.2321, 0, 0.464], ["O", "4i", 0.4257, 0, 0.2482], ["O", "8j", 0.1734, 0.296, 0.1975], ["F", "4i", 0.0756, 0, 0.9075]], "relaxed_in": "r²SCAN", "starting_structure": "a calculated one from the Open Quantum Materials Database"}, "ground_state": {"method": "r²SCAN", "program": "dft", "energy_above_hull_meV_per_atom": 19, "magnetic_order": "none"}, "notes_on_the_results": {"notes": ["Electrons, whose edge lies at the zone-boundary point k = (0, 0, 0.5): 1.08 mₑ along b, 1.41 along a and 60 normal to the ab plane, with a harmonic mean of 1.81. Their density-of-states mass, with all bands and valleys, is 3.00 mₑ. At the edge's own wavevector, the next band lies 0.30 eV higher. Among the states within 0.1 eV of the edge, that vertical distance falls to about 0.18 eV.", "The remaining notes are on the crystal's structure and ground state.", "The crystal's relaxation moved far from the starting structure."]}, "run_times": {"this_property": ["r²SCAN single point with band energies, 5 runs (14 atoms, 45 k-points): from 7 s (bands at 72 k-points) to 27 s (bands at 320 k-points) on 16 vCPUs (AMD EPYC), summing to 72 s.", "BoltzTraP2, band interpolation and Boltzmann transport (14 atoms, 9 bands, 572 irreducible k-points): 11 s on 4 vCPUs (AMD EPYC).", "Together these used 20 vCPU-minutes."]}}